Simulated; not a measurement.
{"formula": "CaPtBi", "space_group": "F-43m", "property": "Bader charges", "method": {"name": "r²SCAN+rVV10, with Bader's analysis of the density", "program": "our DFT code", "known_error": "In our tests on over 100 crystals, our DFT code's and VASP's mean charges of an element differed by 0.01 e in the median, and by about 0.3 e at most, in perchlorates, where our DFT code's match a calculation with all the electrons."}, "notes": ["A Bader charge is not an oxidation state: in a salt it's usually smaller, and in an alloy it also counts how the atoms share the space.", "Our own script averages the atoms' charges, and gives any maximum of the density on a bond between two like atoms of a non-metal or metalloid to those atoms.", "Electrons between the atoms, as in an electride, count as an atom's unless the density has a maximum there.", "The values leave out spin–orbit coupling."], "caution": "The crystal's structure or ground state is in some doubt; see the notes after the results.", "structure": {"cell": {"a": 6.719}, "sites": [["Ca", "4a", 0, 0, 0], ["Pt", "4c", 0.25, 0.25, 0.25], ["Bi", "4b", 0.5, 0.5, 0.5]], "relaxed_in": "r²SCAN+rVV10", "starting_structure": "a calculated one, made by putting other elements into a structure from the Materials Project or the Crystallography Open Database and relaxing it with the learned potential PET-OMat"}, "values": {"mean_charges_e": {"Ca": 1.39, "Pt": -1.33, "Bi": -0.06}, "mean_basin_volumes_Å3": {"Ca": 13.5, "Pt": 29.7, "Bi": 32.6}}, "ground_state": {"method": "r²SCAN+rVV10", "program": "our DFT code", "energy_above_hull_meV_per_atom": 47, "magnetic_order": "none"}, "notes_on_the_results": {"notes": ["The remaining notes are on the crystal's structure and ground state.", "The crystal lies 47 meV per atom above another structure of this formula, one built by analogy with a form of CaPdBi, in space group Pnma."]}, "run_times": {"this_property": ["Our DFT code, r²SCAN+rVV10 single point with Bader charges (3 atoms, 14×14×14 k-mesh): 15 s on 4 vCPUs (Intel Xeon)."]}}